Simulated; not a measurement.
{"formula": "CaBi2", "space_group": "Cmcm", "property": "sound speeds, the Debye temperature, and rough estimates of the thermal conductivity", "method": {"name": "Christoffel's equation for sound, starting from the crystal as relaxed in BLYP", "program": "dft", "in_general": "The elastic constants, from strained cells in the ground state's own method, give the speeds and the Debye temperature. Cahill's model gives the conductivity of a glass, and Slack's formula a rough one for the crystal, with no scattering calculated and the anharmonicity guessed from Poisson's ratio. In our test on 51 measured crystals, with r²SCAN's elastic constants, Slack's was typically off by a factor of 2.6, either way. The ground state's own program gives the stresses. Our own scripts fit the elastic constants to them, and apply the published formulas."}, "values": {"longitudinal_sound_speed_of_a_polycrystal_in_km/s": null, "shear_sound_speed_of_a_polycrystal_in_km/s": null, "Debye_mean_of_the_sound_speeds_in_km/s": null, "highest_sound_speed_in_any_direction_in_km/s": null, "lowest_sound_speed_in_any_direction_in_km/s": null, "acoustic_impedance_of_a_polycrystal_in_MRayl": null, "Debye_temperature_from_the_elastic_constants_in_K": null, "least_lattice_thermal_conductivity_at_300_K_by_Cahill's_model_in_W/(m_K)": null, "lattice_thermal_conductivity_at_300_K_by_Slack's_formula_in_W/(m_K)": null}, "structure": {"cell": {"a": 4.848, "b": 17.993, "c": 4.662}, "sites": [["Ca", "4c", 0, 0.1024, 0.25], ["Bi", "4c", 0, 0.4377, 0.25], ["Bi", "4c", 0, 0.7396, 0.25]], "relaxed_in": "BLYP", "starting_structure": "a measured one from the Crystallography Open Database"}, "notes_on_the_results": {"notes": ["Sound, from the elastic constants by the DFT code's BLYP: not settled. Two cells with opposite strains lie on average 1.88 meV per atom lower than they would if their stress were linear in the strain, so the stresses give no reliable elastic constants. That happens where a strain of that size tips the atoms towards another arrangement."]}, "run_times": {"this_calculation": ["BLYP relaxation in a fixed cell for the elastic constants, 7 runs (6 atoms, 2,940 k-points): from 36 s (5 steps) to 6.0 min (10 steps) on 16 vCPUs, summing to 15 min.", "BLYP single point for the elastic constants (6 atoms, 2,940 k-points): 9 s on 16 vCPUs (AMD EPYC).", "Together these used 4.0 vCPU-hours."]}}